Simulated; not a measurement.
{"formula": "Ba5MgZn4", "space_group": "P4/mmm", "property": "orbital make-up of the electronic states", "method": {"name": "r²SCAN, with Löwdin's projections of the states", "program": "our DFT code", "known_error": "In our tests on 61 crystals, our DFT code and VASP agreed within 0.05 eV on a centre and 1 point on a share nine times in ten, but another choice of orbitals often changes a share by 10 to 60% of itself, and typically moves a centre by 0.1 eV, or by 0.3 for an early metal's d and 0.7 for a metal's p."}, "notes": ["Our DFT code projects the states on free atoms' orbitals, made orthogonal by Löwdin's method, and our own script averages over energy, so counts and shares are approximate.", "A shell's centre is the mean energy of the middle 80% of its filled states, over all its element's atoms, and its marks are the means around their 10% and 90% points. Its count includes its share of the bonds, so a formally empty shell has one too.", "In our tests against measurement (in arXiv:1505.05245 and arXiv:2007.11150), r²SCAN put the d states of Zn and Cd 1.6 to 3.2 eV too high.", "Energies are from the Fermi level, and states are counted down to −17 eV. A shell may have gaps between its marks, so its centre is a mean and needn't be a level. Weight in a distant band can pull a mark far out, and the centre too.", "Densities of states are of both spins, and are converged to about 5%, except beside narrow peaks and in dips. Those at the Fermi level are averaged over about 0.1 eV, so beside a steep edge they take in its tail.", "The rest of the states lies in shells that aren't named, such as most elements' outer s, or in no orbital, as between the atoms. Most metals' empty p shells aren't projected on, so their neighbours' counts and shares take in part of that weight.", "The empty d shell of Ba is projected on for the shares, and not for the counts.", "The d shell of Ba is wide enough to take in part of the neighbours' states, so its weight at the Fermi level can be too high.", "These states are calculated without spin–orbit coupling, which would split Ba 5p."], "structure": {"cell": {"a": 4.106, "c": 20.998}, "sites": [["Ba", "1a", 0, 0, 0], ["Ba", "2g", 0, 0, 0.1938], ["Ba", "2g", 0, 0, 0.3852], ["Mg", "1d", 0.5, 0.5, 0.5], ["Zn", "2h", 0.5, 0.5, 0.0961], ["Zn", "2h", 0.5, 0.5, 0.2921]], "relaxed_in": "r²SCAN", "starting_structure": "a calculated one from the Alexandria database"}, "values": {"filled_shells": {"Ba 5p": {"electrons_per_atom": 6.0, "centre_eV": -14.12, "lower_mark_eV": -14.4, "upper_mark_eV": -13.9}, "Zn 3d": {"electrons_per_atom": 10.0, "centre_eV": -7.2, "lower_mark_eV": -7.2, "upper_mark_eV": -7.2}}, "states_at_the_fermi_level_per_eV_per_atom": 0.73, "mean_states_per_eV_per_atom_in_ranges_from_the_fermi_level": {"−1.5 to 0 eV": 0.66, "−0.3 to 0 eV": 0.94, "0 to 0.3 eV": 0.69, "0 to 1.5 eV": 0.73}, "shares_at_the_fermi_level_percent": {"Ba 5d": 64, "the rest": 36}, "states_at_the_fermi_level_per_eV_per_atom_of_its_element": {"Ba 5d": 0.93, "Zn 3d": 0.005}}, "ground_state": {"method": "r²SCAN", "program": "our DFT code", "energy_above_hull_meV_per_atom": 34, "magnetic_order": "none"}, "notes_on_the_results": {"notes": ["Within 1.5 eV of the Fermi level the density of states, per eV and atom and averaged over about 0.1 eV, is highest (1.19) at −0.40 eV. It stays above half of that from −0.88 to +1.13 eV. Within 1.5 eV of the Fermi level it is lowest (0.11) at the lower end of that range."]}, "run_times": {"this_property": ["Our DFT code, r²SCAN single point with density of states, 2 runs (10 atoms, 243 k-points, 1,024-point k-mesh for the density of states): 24 to 25 s each on 16 vCPUs (AMD EPYC).", "Of these, the runs added for the analysis of the shells (methods run: r²SCAN) used 6.7 vCPU-minutes.", "Of these, the runs added for the analysis of the Fermi level (methods run: r²SCAN) used 6.4 vCPU-minutes.", "A calculation may also rest on runs that weren't added for it."]}}